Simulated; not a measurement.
{"formula": "Sr6Se5S", "space_group": "C2/m", "property": "electric field gradients and quadrupole couplings", "method": {"name": "r²SCAN+rVV10", "program": "dft", "known_error": "In our tests on 74 crystals, 83 quadrupole couplings of various elements lay typically 10% from the measured ones, and within 25% four times in five, though small ones can be far off."}, "notes": ["The gradients are for atoms at rest. Vzz is the tensor's principal value of largest size. A coupling is the size of eQVzz/h, for the isotope's tabulated quadrupole moment Q (Stone, IAEA, INDC(NDS)-0833, 2021). A site's number counts its element's sites in the structure's order.", "The remaining notes are on the crystal's structure and ground state.", "The gap in r²SCAN+rVV10 is typically 20 to 30% too narrow, by our tests."], "structure": {"cell": {"a": 7.6, "b": 13.162, "c": 7.598, "beta": 109.48}, "sites": [["Sr", "4i", 0.2546, 0, 0.7468], ["Sr", "8j", 0.2464, 0.3361, 0.7473], ["Se", "2a", 0, 0, 0], ["Se", "4g", 0, 0.3324, 0], ["Se", "4h", 0, 0.1666, 0.5], ["S", "2d", 0, 0.5, 0.5]], "relaxed_in": "r²SCAN+rVV10", "starting_structure": "a calculated one from the Alexandria database"}, "values": {"sites": {"Sr1": {"Vzz_1e21_V_per_m2": 0.51, "asymmetry": 0.24, "isotope": "87Sr", "quadrupole_coupling_size_MHz": 3.75, "highest_NQR_line_MHz": 0.623}, "Sr2": {"Vzz_1e21_V_per_m2": 0.51, "asymmetry": 0.13, "isotope": "87Sr", "quadrupole_coupling_size_MHz": 3.76, "highest_NQR_line_MHz": 0.625}, "Se1": {"Vzz_1e21_V_per_m2": -1.08, "asymmetry": 0.54}, "Se2": {"Vzz_1e21_V_per_m2": -0.66, "asymmetry": 0.27}, "Se3": {"Vzz_1e21_V_per_m2": -0.65, "asymmetry": 0.01}, "S": {"Vzz_1e21_V_per_m2": 0.029, "asymmetry": 0.1, "Vzz_axis": "at 52° to its shortest bond (to Sr)", "isotope": "33S", "quadrupole_coupling_size_MHz": 0.049, "highest_NQR_line_MHz": 0.025}}}, "ground_state": {"method": "r²SCAN+rVV10", "program": "dft", "energy_above_hull_meV_per_atom": 4, "magnetic_order": "none"}, "notes_on_the_results": {"notes": ["By Löwdin's projections, S's p orbital along the axis of Vzz holds 1.62 electrons, and the two across it 1.62 each on average. These counts move charge from anions to cations, so they compare only between sites with like neighbours, and to about 0.03 electron. In our tests an imbalance of under 0.2 electron followed the gradient poorly."]}, "run_times": {"this_property": ["r²SCAN+rVV10 single point with electric field gradients (12 atoms, 5×5×5 k-mesh): 10 s on 16 vCPUs (AMD EPYC).", "r²SCAN+rVV10 single point (12 atoms, 5×5×5 k-mesh): 14 s on 16 vCPUs (AMD EPYC).", "Together these used 6.4 vCPU-minutes."]}}